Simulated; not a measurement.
{"formula": "Mg3ZnO4", "space_group": "Cmmm", "property": "point defect", "of": {"defect": "interstitial H"}, "method": {"name": "HSE06 supercell at one k-point, with the atoms held where r²SCAN left them after a search in PBEsol, and corrected for its size", "program": "VASP 6.6.1, with our DFT code for the band gap and the permittivities, and pydefect 0.10.1 for the correction", "known_error": "Hydrogen's levels were 0.09 eV from measured ones on average in eight semiconductors, though in wide gaps it came out deep where a shallow state is also seen."}, "notes": ["Charges from +1 to −1 were calculated, in a supercell of 96 atoms whose images lie 10.3 Å apart. There, at one mean-value k-point, away from Γ, VASP relaxed twelve defect structures with PBEsol, and then, with r²SCAN, the best at each charge that the defect held. A relaxation stops, often at its first step in the second functional, once it is predicted to gain under 4 meV more in the first or 8 meV in the second, and that gain is counted. One that runs out of steps may have up to 50 meV left. The size correction (after Kumagai and Oba) uses a static permittivity of 12.0 to 12.8 by axis.", "Only its likeliest places were calculated, so a lower one may have been missed. Only the nearest neighbours are listed, so longer bonds may be left out.", "The remaining notes are on the crystal's structure and ground state.", "The gap in r²SCAN is typically 20 to 30% too narrow, by our tests."], "caution": "Some of these results are doubtful; see the notes after them.", "values": {"host_band_gap_eV": 5.29, "stable_charges": [1, -1], "transition_levels": [{"charges": "+1/-1", "above_valence_band_eV": 4.47, "below_conduction_band_eV": 0.82}]}, "structure": {"cell": {"a": 5.965, "b": 8.44, "c": 2.987}, "sites": [["Mg", "2a", 0, 0, 0], ["Mg", "4f", 0.25, 0.25, 0.5], ["Zn", "2b", 0.5, 0, 0], ["O", "4h", 0.2452, 0, 0.5], ["O", "4i", 0, 0.2473, 0]], "relaxed_in": "r²SCAN", "starting_structure": "a calculated one from the Alexandria database"}, "ground_state": {"method": "r²SCAN", "program": "our DFT code", "energy_above_hull_meV_per_atom": 24, "magnetic_order": "none"}, "notes_on_the_results": {"notes": ["VASP then ran HSE06 on three of the defect's structures and on the perfect cell, with the atoms held. Those are the states that were stable in r²SCAN or might become so, and the hybrid hasn't tested any other charge. The valence-band top is the perfect cell's highest level, moved by r²SCAN's step from its k-point to the true top, and the gap of 5.3 eV is HSE06's by our DFT code.", "As the Fermi level rises through the gap, the defect's charge goes from +1 to −1. (+1/−1) lies 4.47 eV above the valence-band top and 0.82 eV below the conduction-band bottom. It takes more than one electron at once (negative U), and there the charge 0 lies 0.60 eV higher.", "Counting from the valence-band top, the study from r²SCAN's energies, in the same gap, has (+1/−1) at 4.44 eV.", "At a charge of +1, it has 1 O at 0.97 Å. At a charge of −1, it has 2 Zn at 1.67 Å and 2 Mg at 1.89 Å.", "Not every starting structure settled in the search for a distortion that traps an electron at a charge of +1, so a lower state at a charge of 0 may have been missed.", "HSE06 often makes so wide a gap too narrow, by a few tenths of an eV or, in the widest, by over 2 eV, so levels may lie further from one edge or both than is given, and one just inside the true gap may be missed.", "Another form of this crystal is 1 meV per atom lower, so this one may be unstable to a distortion that this supercell can't hold."]}, "run_times": {"this_property": ["Our DFT code, r²SCAN single point (8 atoms, 120 k-points): 3 s on 4 vCPUs (AMD EPYC).", "Our DFT code, HSE06 single point with band energies (8 atoms, 105 k-points, bands at 4 k-points): 17 s on 16 vCPUs (Intel Xeon).", "Our DFT code, r²SCAN single point with band energies (8 atoms, 250 k-points, bands at 4 k-points): 4 s on 4 vCPUs (AMD EPYC).", "Our DFT code, r²SCAN DFPT Γ-point phonons, permittivity and Born charges with their ground state (8 atoms, 120 k-points, further k-points of its own for the field's response): 10 s on 16 vCPUs (AMD EPYC).", "pydefect, finite-size charge corrections, 20 runs: 1 to 4 s each on 4 vCPUs (AMD EPYC), summing to 50 s.", "Its runs, timed or not, include those on the perfect crystal, and the semilocal search for the defect's structures."]}}